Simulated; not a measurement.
{"material": "amorphous Hf₂₈La₂₆Si₂₃Ta₂₃ oxide", "family": "amorphous high-κ oxides", "design": {"base": "Hf", "second": "La", "second_percent": 26, "third": "Si", "third_percent": 23, "fourth": "Ta", "fourth_percent": 23, "nitrogen": 0}, "nominal_atomic_percent": {"Hf": 9.38, "La": 8.71, "O": 66.5, "Si": 7.71, "Ta": 7.71}, "method": "One cell of this glass, which learned potentials quenched from the melt and DFT then relaxed. One cell's values scatter about the glass's. Springs kept the hot anions from pairing. So fast a quench leaves more disorder than a real glass has, and the composition may really crystallise or unmix. VASP then calculated the cells in r²SCAN+rVV10 at one k-point, without spin. A cell counts as relaxed if no force is over 0.15 eV/Å. A learned potential proposes how the ions follow a strain or a field, and directions in which it slides are pinned. That can leave one cell's modulus a fifth too high. The moduli are Voigt's averages, an upper bound. Neighbours are counted within 1.32 times the cation's usual distance to its three nearest anions, and their means are over the cations. The mean bond length averages each kind of bond's median. The formation energy is from the elements' crystals and molecules, whose runs had their own cutoff and k-meshes, with no correction. The electrons' responses are plain r²SCAN's. The spectrum is of independent electrons on a finer mesh, with the empty bands raised by HSE06's shift. Tauc's line is fitted where α is 30,000 to 200,000 per cm, and no gap is given where it ends well below the cells' lowest transitions. The index is at 633 nm, from ε∞ in a finite field, with that spectrum's dispersion.", "check_against_measurements": {"summary": "Against measurements on dense films and bulk glasses of oxides and oxynitrides, this method's mean error, and its root-mean-square error in a change, were: density 1% low and 5% (45 cases); Young's modulus 18% low and 21% (29 cases); index 1% high and 3% (34 cases); dielectric constant κ 3% low and 37% (76 cases); Tauc gap 13% low and 23% (31 cases, and 1 with no value). Over amorphous materials of all sorts, they were 1% high and 2% for 50 bond lengths, and 1% high and 13% for 53 coordination numbers. No formation energy or thermal conductivity was compared.", "properties": {"density": {"bar": "met", "least_change_taken_as_resolved": "12%"}, "Young's modulus": {"bar": "missed, with an error in a change of 21% (23% among films), against a bar of 11% and 64% for predicting no change", "least_change_taken_as_resolved": "26%"}, "refractive index": {"bar": "missed, with an error in a change of 4.1% among films, against a bar of 3.5% and 19% for predicting no change", "least_change_taken_as_resolved": "7%"}, "dielectric constant κ": {"bar": "missed, with an error in a change of 37% (45% among films), against a bar of 15% and 90% for predicting no change", "least_change_taken_as_resolved": "57%"}, "Tauc gap": {"bar": "missed, with an error in a change of 23%, against a bar of 9% and 39% for predicting no change", "least_change_taken_as_resolved": "26%"}, "mean bond length": {"bar": "missed, with an error in a change of 2.7% among films, against a bar of 2% and 22% for predicting no change", "least_change_taken_as_resolved": "4%"}, "mean coordination number": {"bar": "missed, with an error in a change of 13% (15% among films), against a bar of 10% and 69% for predicting no change", "least_change_taken_as_resolved": "17%"}}}, "atoms_in_the_cell": {"Hf": 9, "La": 8, "O": 66, "Si": 8, "Ta": 8}, "density_g_per_cm3": 6.63, "youngs_modulus_gpa": 86.693, "mean_coordination": 5.848, "mean_bond_length_angstrom": 2.117, "formation_energy_ev_per_atom": -3.392, "static_dielectric_constant": 16.846, "refractive_index": 1.946, "tauc_gap_ev": 5.089, "bulk_modulus_gpa": 86.735, "shear_modulus_gpa": 32.508, "electronic_dielectric_constant": 3.681, "hse06_gap_between_levels_at_gamma_ev": 4.904, "failures": [], "structure_from_the_learned_potential": {"cubic_cell_side_angstrom": 11.196, "positions_angstrom": {"Hf": [[3.921, 8.799, 6.664], [9.51, 1.435, 0.717], [8.828, 9.885, 2.519], [10.311, 6.912, 1.845], [2.805, 7.039, 0.922], [8.069, 4.592, 0.174], [3.583, 0.979, 6.818], [10.396, 9.924, 10.588], [2.067, 9.271, 9.16]], "La": [[5.898, 1.005, 2.036], [9.364, 3.823, 3.551], [8.586, 2.821, 8.137], [2.743, 5.927, 8.715], [7.65, 10.315, 7.818], [1.772, 5.664, 3.965], [10.04, 6.957, 9.21], [0.074, 8.784, 6.031]], "O": [[7.83, 7.89, 4.89], [0.534, 5.188, 9.357], [2.073, 2.069, 6.221], [4.213, 1.869, 8.492], [6.147, 5.015, 1.347], [6.59, 9.947, 3.163], [5.001, 1.551, 5.51], [3.254, 8.746, 1.828], [1.096, 3.446, 11.068], [2.078, 7.548, 10.253], [4.239, 6.734, 6.611], [5.768, 0.704, 10.975], [7.047, 6.412, 6.936], [1.153, 6.763, 1.804], [8.08, 0.493, 1.729], [9.206, 7.927, 7.067], [5.757, 10.17, 8.821], [1.631, 8.193, 4.314], [8.447, 9.014, 9.825], [10.998, 3.816, 5.609], [6.735, 3.727, 6.418], [6.982, 4.648, 3.898], [6.975, 3.556, 10.031], [4.497, 4.375, 5.389], [11.096, 2.277, 1.819], [3.635, 5.879, 2.475], [9.995, 1.738, 4.643], [4.793, 4.758, 8.395], [5.014, 3.107, 2.991], [1.487, 10.402, 2.546], [9.676, 4.993, 7.736], [4.653, 2.954, 0.201], [0.269, 11.076, 6.062], [9.253, 5.794, 5.412], [3.149, 10.436, 5.324], [8.393, 5.81, 2.08], [5.895, 9.317, 6.13], [3.151, 10.488, 7.849], [1.231, 10.281, 10.812], [0.528, 6.227, 6.319], [2.371, 3.591, 2.129], [3.947, 11.017, 2.411], [10.065, 8.391, 3.106], [4.253, 8.346, 4.435], [8.397, 0.929, 6.53], [5.944, 8.386, 10.783], [3.714, 9.918, 10.642], [0.013, 9.189, 8.776], [8.389, 3.078, 1.429], [10.781, 2.032, 7.76], [7.431, 1.886, 4.235], [10.896, 5.387, 3.185], [2.026, 8.215, 7.335], [6.933, 1.334, 8.638], [8.804, 10.622, 4.42], [10.485, 8.023, 0.119], [10.166, 5.331, 0.239], [10.247, 10.708, 1.278], [7.9, 6.569, 10.545], [9.504, 0.506, 10.147], [4.134, 8.224, 8.784], [9.717, 3.295, 10.296], [8.026, 8.558, 1.206], [2.239, 1.322, 0.83], [3.549, 5.378, 11.139], [6.147, 7.068, 3.087]], "Si": [[4.964, 9.229, 9.801], [8.325, 6.957, 6.104], [1.377, 2.64, 1.248], [6.858, 5.706, 2.674], [7.561, 8.137, 10.924], [8.595, 0.923, 4.941], [10.506, 5.175, 6.359], [11.039, 4.278, 10.498]], "Ta": [[2.622, 10.69, 1.04], [5.481, 5.277, 6.815], [6.165, 8.596, 4.292], [2.787, 9.502, 3.68], [5.822, 3.087, 4.784], [0.203, 1.729, 6.116], [5.621, 2.069, 9.77], [4.191, 4.271, 1.433]]}}, "structure_relaxed_by_dft": {"cubic_cell_side_angstrom": 11.09, "positions_angstrom": {"Hf": [[3.683, 8.685, 6.476], [9.435, 1.495, 0.811], [8.692, 9.81, 2.5], [10.358, 6.817, 1.914], [2.853, 6.958, 0.764], [8.039, 4.576, 0.186], [3.491, 0.983, 6.699], [10.153, 9.903, 10.503], [1.896, 9.227, 8.966]], "La": [[5.783, 0.986, 1.921], [9.403, 3.786, 3.597], [8.708, 2.723, 8.173], [2.504, 5.9, 8.355], [7.577, 10.198, 7.659], [2.085, 5.719, 4.008], [9.995, 6.975, 9.208], [10.827, 8.696, 5.499]], "O": [[7.813, 7.888, 4.877], [0.483, 5.096, 9.232], [1.942, 2.035, 6.077], [4.146, 1.839, 8.392], [6.2, 4.984, 1.346], [6.519, 9.922, 3.178], [4.972, 1.493, 5.449], [3.204, 8.703, 1.659], [1.224, 3.502, 11.017], [1.951, 7.495, 10.065], [3.952, 6.606, 6.334], [5.869, 0.638, 10.762], [6.823, 6.432, 6.821], [1.258, 6.634, 1.734], [8.03, 0.591, 1.93], [9.04, 7.913, 7.099], [5.702, 10.09, 8.686], [1.664, 8.137, 4.286], [8.279, 8.966, 9.722], [10.32, 3.503, 5.973], [6.597, 3.722, 6.409], [7.024, 4.586, 3.914], [6.998, 3.481, 9.923], [4.415, 4.302, 5.216], [11.07, 2.331, 1.828], [3.765, 5.888, 2.373], [10.111, 1.578, 4.391], [4.577, 4.74, 8.25], [5.092, 3.057, 2.931], [1.378, 10.229, 2.429], [9.382, 5.077, 7.858], [4.735, 2.861, 0.194], [0.321, 10.783, 6.028], [9.224, 5.826, 5.472], [3.141, 10.426, 5.208], [8.433, 5.816, 2.127], [5.733, 9.184, 6.091], [3.041, 10.387, 7.699], [1.112, 10.293, 10.66], [0.643, 5.768, 6.429], [2.495, 3.562, 2.173], [3.835, 10.909, 2.435], [10.009, 8.347, 3.144], [4.181, 8.286, 4.267], [8.841, 0.945, 6.493], [5.764, 8.236, 10.595], [3.603, 9.846, 10.41], [10.945, 9.18, 8.747], [8.338, 3.118, 1.509], [10.924, 1.776, 7.985], [7.476, 1.854, 4.354], [10.972, 5.383, 3.373], [1.817, 8.125, 7.211], [6.873, 1.354, 8.325], [8.753, 10.414, 4.494], [10.303, 8.041, 0.255], [10.151, 5.327, 0.301], [10.121, 10.66, 1.311], [7.823, 6.526, 10.496], [9.242, 0.589, 10.125], [4.02, 8.138, 8.547], [9.712, 3.24, 10.337], [7.784, 8.613, 1.181], [2.292, 1.32, 0.823], [3.588, 5.273, 10.977], [6.149, 6.989, 3.117]], "Si": [[4.842, 9.121, 9.578], [8.189, 6.927, 6.125], [1.476, 2.648, 1.282], [6.899, 5.652, 2.7], [7.387, 8.08, 10.806], [8.709, 0.891, 4.872], [10.298, 5.041, 6.508], [11.011, 4.25, 10.469]], "Ta": [[2.503, 10.536, 0.91], [5.32, 5.224, 6.683], [6.1, 8.539, 4.276], [2.799, 9.532, 3.559], [5.84, 3.011, 4.741], [0.109, 1.534, 6.215], [5.627, 2.027, 9.591], [4.253, 4.239, 1.382]]}}, "run_times": ["melt and quench on the learned potential PET-MAD-S 1.6 (with VASP's single points, to correct its pressure), 6 runs (96 to 99 atoms): 5,484 to 6,469 s each on 4 vCPUs (AMD EPYC).", "r²SCAN+rVV10 relaxation in VASP, 6 runs (96 to 99 atoms): 451 to 2,777 s each on 16 vCPUs (AMD EPYC, Intel Xeon).", "r²SCAN response to a field in VASP, 4 runs (98 to 99 atoms): 1,423 to 3,649 s each on 16 vCPUs (AMD EPYC, Intel Xeon).", "r²SCAN+rVV10 force constants in VASP, 4 runs (98 to 99 atoms): 744 to 1,564 s each on 16 vCPUs (AMD EPYC, Intel Xeon).", "r²SCAN+rVV10 elastic constants in VASP, 6 runs (96 to 99 atoms): 755 to 6,567 s each on 16 vCPUs (AMD EPYC, Intel Xeon).", "HSE06 levels in VASP, 4 runs (98 to 99 atoms): 221 to 335 s each on 16 vCPUs (AMD EPYC).", "r²SCAN optical spectrum in VASP, 4 runs (98 to 99 atoms): 553 to 999 s each on 16 vCPUs (AMD EPYC, Intel Xeon)."]}